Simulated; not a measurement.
{"formula": "Tl2ThBr4Cl2", "space_group": "C2/m", "property": "refractive index and optical absorption", "method": {"name": "r²SCAN with spin–orbit coupling, by independent particles, with the shift that would give HSE06's gap without the coupling, and without excitons, local fields or phonons", "program": "dft", "known_error": "In our tests it missed 15 measured gaps of compounds of Tl, Pb or Bi by 0.4 eV on average, mostly too low, and eight refractive indices were 4% too high."}, "notes": ["Each transition is smeared by 0.1 eV, which limits how well an onset is placed.", "In our tests on five halides of Tl or Pb, HSE06's gap with the coupling was 0.4 to 1.0 eV narrower than the measured one.", "The remaining notes are on the crystal's structure and ground state.", "Without spin–orbit coupling, the gap in r²SCAN+rVV10 of a halide of Tl or Pb is typically about 10% too narrow.", "With spin–orbit coupling a gap in r²SCAN+rVV10 is usually too narrow, so it needn't be nearer the real one than the gap without."], "caution": "The crystal's structure or ground state is in some doubt; see the notes after the results.", "structure": {"cell": {"a": 12.911, "b": 7.608, "c": 7.773, "beta": 127.88}, "sites": [["Tl", "4i", 0.2402, 0, 0.745], ["Th", "2a", 0, 0, 0], ["Br", "8j", 0.0487, 0.2584, 0.793], ["Cl", "4i", 0.2524, 0, 0.3416]], "relaxed_in": "r²SCAN+rVV10", "starting_structure": "a calculated one from the Alexandria database"}, "values": {"refractive_index_at_long_wavelengths": 2.01, "electronic_permittivity": 4.04, "refractive_index_at_589_nm": 2.08, "refractive_index_at_589_nm_by_polarisation": {"at 51° from a": 2.06, "along b": 2.07, "at 13° from c": 2.11}, "birefringence_at_long_wavelengths": 0.048, "birefringence_at_589_nm": 0.053, "abbe_number": 20, "onset_of_direct_absorption_at_1_per_μm_eV": 4.16, "onset_above_band_gap_eV": 0.13, "onset_of_direct_absorption_at_10_per_μm_eV": 4.63, "direct_absorption_at_589_nm_per_μm": 0, "efficiency_of_an_ideal_solar_cell_0.5_μm_thick_by_direct_absorption_percent": 0.0}, "ground_state": {"method": "r²SCAN+rVV10", "program": "dft", "energy_above_hull_meV_per_atom": 43, "magnetic_order": "none"}, "notes_on_the_results": {"notes": ["Every transition is moved up by 0.48 eV, which without the coupling would make the least direct gap 4.45 eV, as in HSE06. The coupling narrows r²SCAN's least direct gap by 0.33 eV, to 3.63 eV, which the shift makes 4.11 eV. It narrows r²SCAN's band gap by 0.32 eV, and the same change turns the 4.36 eV in HSE06 into 4.04 eV.", "Some polarisation reaches 1 per μm at 4.11 eV, and at 4.25 eV all of them do, a spread of 0.14 eV. The first polarisation lies perpendicular to the bc plane and the last along c, 88° apart.", "Up to 11 eV, the mean ε₂, smoothed by 0.1 eV, has peaks of 6.1 at 5.9 eV and 3.2 at 8.8 eV.", "Without the coupling, by the same functional and shift, absorption would reach 1 per μm at 4.53 eV, which is 0.17 eV above its band gap of 4.36 eV; the spread between polarisations would be 0.32 eV; the index at 589 nm would be 2.06; the Abbe number would be 22.2; a film's efficiency would be 0.0%.", "The remaining notes are on the crystal's structure and ground state.", "The crystal's relaxation moved far from the starting structure."]}, "run_times": {"this_property": ["r²SCAN single point, 2 runs (9 atoms): 9 s (3×3×3 k-mesh) and 16 s (5×5×5 k-mesh) on 4 vCPUs (Intel Xeon).", "r²SCAN single point with band energies, 3 runs (9 atoms, 3×3×3 k-mesh): from 8 s (bands at 21 k-points) to 16 s (bands at 79 k-points) on 4 vCPUs (Intel Xeon), summing to 32 s.", "HSE06 single point with band energies (9 atoms, 16 k-points, bands at 6 k-points): 13 s on 16 vCPUs (Intel Xeon).", "r²SCAN+SOC single point with band energies (9 atoms, 3×3×3 k-mesh, with a search for the band edges over many further k-points): 6 s on 16 vCPUs (AMD EPYC).", "r²SCAN+SOC single point with independent-particle optics (9 atoms, 48 k-points, 1,296-point k-mesh for the optics, 210 bands): 3.9 min on 16 vCPUs (AMD EPYC).", "r²SCAN single point with independent-particle optics (9 atoms, 48 k-points, 1,296-point k-mesh for the optics, 105 bands): 27 s on 16 vCPUs (AMD EPYC).", "r²SCAN single point with independent-particle optics (9 atoms, 60 k-points, 105 bands, k·p interpolation between the k-points): 82 s on 4 vCPUs (Intel Xeon).", "Together these used 84 vCPU-minutes."]}}